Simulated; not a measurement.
{"material": "amorphous Si oxynitride with 18% N", "nominal_atomic_percent": {"N": 11.65, "O": 53.07, "Si": 35.28}, "how_its_cells_were_made": "The learned potential PET-MAD-S 1.6 cooled 6 melts of about 102 atoms (starting temperature 3800 to 4500 K) at 84 to 99 K/ps, with its pressure corrected to DFT's, to 45% of their starting temperature, and then to 300 K in a few ps. VASP, in r²SCAN+rVV10 without spin, then relaxed each glass's atoms and volume at 0 K. Springs kept the hot anions from pairing. So fast a quench leaves more disorder than a real glass has, and the composition may really crystallise or unmix.", "cell": "Number 2 of 6. One cell's values scatter about the glass's.", "atoms_in_the_cell": {"N": 12, "O": 54, "Si": 36}, "structure": {"method": "A learned potential's quench, last relaxed in r²SCAN+rVV10 by our DFT code.", "cubic_cell_side_angstrom": 11.169, "positions_angstrom": {"N": [[5.93, 10.54, 7.15], [7.64, 6.12, 3.92], [6.49, 3.54, 4.87], [0.29, 0.27, 0.77], [5.37, 9.83, 4.36], [2.64, 1.71, 10.71], [9.31, 9.55, 1.75], [4.51, 6.96, 4.45], [0.59, 6.92, 6.71], [4.73, 8.4, 6.82], [8.51, 7.44, 10.97], [6.23, 5.94, 6.42]], "O": [[1.44, 8.79, 8.42], [1.77, 6.37, 9.06], [3.24, 5.93, 2.26], [5.06, 1.49, 3.66], [9.82, 8.94, 6.8], [3.66, 6.77, 10.98], [5.65, 5.46, 0.89], [7.02, 11.02, 2.67], [2.05, 1.87, 6.19], [8.99, 0.43, 7.31], [10.92, 2.34, 7.38], [0.97, 10.5, 6.35], [10.37, 7.2, 8.98], [7.14, 10.19, 0.32], [7.05, 0.87, 5.06], [2.02, 0.31, 8.32], [7.67, 3.73, 0.01], [1.41, 4.34, 6.79], [1.96, 0.27, 4.16], [10.23, 2.72, 11.15], [10.12, 7.27, 4.55], [10.8, 10.55, 8.69], [2.09, 5.72, 4.63], [3.54, 10.9, 6.1], [3.39, 6.06, 6.75], [5.94, 9.13, 9.44], [6.84, 0.49, 9.38], [8.53, 2.74, 6.37], [9.84, 4.71, 3.61], [11.09, 8.49, 0.51], [2.8, 11.14, 1.83], [7.79, 6.04, 8.82], [6.16, 2.07, 7.24], [4.98, 7.89, 2.01], [3.07, 9.02, 3.44], [9.7, 4.97, 10.07], [8.83, 2.63, 8.98], [3.16, 4.34, 9.92], [9.01, 6.38, 6.61], [8.83, 0.92, 1.16], [5.15, 3.05, 10.95], [9.71, 6.81, 2.11], [8.47, 9.71, 9.1], [7.3, 8.17, 7.37], [1.47, 5.51, 0.36], [0.72, 9.66, 2.72], [4.42, 0.95, 8.83], [2.64, 10.47, 10.53], [0.15, 3.02, 4.87], [1.06, 4.31, 2.73], [3.08, 3.59, 1.27], [6.16, 3.33, 2.18], [4.18, 4.17, 3.86], [10.6, 2.3, 2.51]], "Si": [[10.94, 3.58, 3.42], [1.83, 5.8, 6.25], [6.11, 0.21, 3.9], [10.96, 9.85, 1.41], [8.1, 10.69, 1.52], [0.68, 7.35, 8.39], [9.27, 6.25, 3.54], [2.01, 0.37, 0.48], [4.59, 8.47, 3.53], [7.15, 10.14, 9.92], [2.15, 10.3, 3.06], [5.42, 3.09, 3.59], [9.45, 10.13, 7.9], [9.53, 7.95, 0.96], [6.21, 3.91, 0.68], [9.07, 3.52, 10.33], [5.86, 0.76, 8.13], [6.89, 5.21, 4.99], [7.06, 2.28, 5.89], [1.02, 10.27, 7.97], [3.05, 0.53, 9.51], [10.31, 1.56, 1.09], [10.18, 7.43, 6.14], [9.08, 6.47, 9.8], [6.0, 8.98, 7.83], [7.58, 6.59, 7.34], [2.06, 4.77, 1.64], [2.1, 0.33, 5.75], [4.72, 6.82, 6.19], [4.81, 9.94, 6.01], [9.35, 2.01, 7.58], [2.52, 5.78, 10.31], [3.53, 5.66, 3.92], [3.53, 3.12, 10.94], [0.82, 2.91, 6.32], [4.54, 6.59, 1.15]]}}, "density": {"method": "The volume that VASP's r²SCAN+rVV10 gave after the learned potential's quench.", "known_error": "It was 4% from the measured density (root mean square) in 45 oxide glasses and dense films.", "g_per_cm3": 2.44}, "thermal_conductivity": {"method": "Calculated by the harmonic theory of Allen and Feldman, in r²SCAN+rVV10 without spin, by our plane-wave PAW DFT code. That relaxed the cell's atoms again at its volume, to 0.003 eV/Å, and found its force constants by perturbation theory, at 500 eV and Γ. They were interpolated to 4×4×4 wavevectors, with the long-ranged forces of the Born charges. A mode's diffusivity sums its couplings to the others by the heat flux, and we gave that sum's delta function a Gaussian's standard deviation of 1.5 meV, which is four spacings of the lower half of the modes. The modes have Bose–Einstein statistics, and the structure is frozen at every temperature. Anharmonicity, the long free paths of sound waves, any electrons' heat and a film's interfaces are left out.", "known_error": "It usually reads low, and it failed its check on films. For about 55 bulk oxide glasses at room temperature, it gave a median 0.8 of the measured value, and 0.65 to 1.1 for eight in ten. About a quarter of those were measured as diffusivities, which we multiplied by our own heat capacities. For 19 oxide and nitride films the median was 0.8 too, but that range was 0.5 to 1.6, and it predicted the changes between one laboratory's films no better than assuming none. In–Zn and In–Ga–Zn oxides read 0.45 to 0.75, and no oxide of Hf or Zr could be checked. Other temperatures are nearly unchecked, and the cold values can be much lower still, as Si₃N₄'s was at 100 K.", "at_300_k_w_per_m_k": 1.02, "along_x_y_and_z_at_300_k_w_per_m_k": [0.91, 1.06, 1.09], "by_temperature_w_per_m_k": {"100 K": 0.47, "150 K": 0.68, "200 K": 0.829, "250 K": 0.938, "300 K": 1.02, "400 K": 1.13, "500 K": 1.2, "600 K": 1.25}}, "dielectric_response": {"method": "Perturbation theory in r²SCAN+rVV10 by our DFT code, on a shifted 2×2×2 mesh, with the ions' part from the harmonic modes at Γ. One soft mode can dominate that part in a cell.", "known_error": "These weren't themselves checked against measurements. In 356 oxide cells both constants were a median 2% above those of a method in VASP, whose static constant erred by about 25% against measured oxides. That one was 1.6 to 1.8 times too high for five of nine films with much La or Zr, and only 0.4 to 0.6 of the four highest measured constants, those of Nb₂O₅, SrTa₂O₆, LaLuO₃ and a bismuth borate.", "electronic_dielectric_constant": 2.48, "static_dielectric_constant": 4.57, "mean_born_charges_e": {"N": -1.98, "O": -1.69, "Si": 3.2}}, "run_times": ["r²SCAN+rVV10 relaxation, perturbation theory with a field and Allen–Feldman sums in our DFT code (102 atoms): 459 s on 16 vCPUs (AMD EPYC)."]}